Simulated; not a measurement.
{"formula": "LaScPd2Ge2", "space_group": "P-3m1", "property": "optical response and colour of a metal", "method": {"name": "r²SCAN", "program": "dft", "known_error": "In our tests on 21 metals, its reflectance near 633 nm missed the measured one by 4 percentage points in the median, but by 19 to 28 in copper, TiN and AuAl₂, and in an earlier test by 38 in VN."}, "notes": ["The spectrum is that of independent particles, without local fields or spin–orbit coupling. The free electrons' damping isn't calculated, but taken as 0.1 eV. The transitions between bands are smeared by 0.1 eV, and their lifetimes, which would smooth peaks and dips, are left out.", "A reflectance is a flat surface's at normal incidence, and the colour is that of its mirror reflection in daylight. They and ε are means over polarisations. The film is free-standing and has that mean ε, and the sunlight is AM1.5G. The sphere is far smaller than the wavelength, and a value for a range is a mean over photon energy. The dip is the lowest clear local minimum from 390 to 750 nm, and its place is only rough.", "r²SCAN misplaces the f levels of La, so the transitions from or to them are unreliable.", "The lowest plasmon is taken as the first energy at which ε₁ rises through zero with an ε₂ under 2, or under 5 if that zero is sharp. The strongest peak of energy loss can lie far higher. Over 8 eV ε₁ often grazes zero, so the plasmon can be many eV wide, and another zero could have counted. Its energy hasn't been tested against measurement."], "structure": {"cell": {"a": 4.389, "c": 7.171}, "sites": [["La", "1a", 0, 0, 0], ["Sc", "1b", 0, 0, 0.5], ["Pd", "2d", "1/3", "2/3", 0.3214], ["Ge", "2d", "1/3", "2/3", 0.7154]], "relaxed_in": "r²SCAN", "starting_structure": "a guess, made by putting other elements into another crystal's structure, and relaxing or resizing it with learned potentials"}, "values": {"unscreened_plasma_energy_of_free_electrons_eV": 4.08, "least_unscreened_plasma_energy_over_polarisations_eV": 3.87, "polarisation_of_plasmon_and_onset": "none, as they are those of the mean ε", "lowest_plasmon_eV": 13.71, "interband_onset_eV": null, "reflectance_percent": {"450 nm": 45, "550 nm": 40, "633 nm": 41, "650 nm": 43}, "permittivity_at_633_nm": {"ε1": 3.4, "ε2": 12}, "dip_in_reflectance": {"wavelength_nm": 580, "reflectance_percent": 38}, "interband_ε2": {"0.5 eV": 24, "0.75 eV": 28, "1 eV": 19, "1.25 eV": 12, "1.5 eV": 11, "2 eV": 11, "3 eV": 11, "5 eV": 10}, "colour_CIELAB": {"L*": 70, "a*": 1, "b*": -4, "C*": 4}, "sunlight_absorbed_by_an_opaque_piece_percent": 52, "daylight_through_a_10_nm_film_percent": 35, "width_of_hyperbolic_range_eV": 0.0, "absorption_of_a_small_sphere_in_water_um2_per_um3": {"400 to 700 nm": 15, "700 to 1350 nm": 8.7}, "mean_interband_ε2_from_800_to_2500_nm": 19}, "ground_state": {"method": "r²SCAN", "program": "dft", "energy_above_hull_meV_per_atom": 0, "magnetic_order": "none"}, "notes_on_the_results": {"notes": ["The free electrons' plasma energy is 4.08 eV (4.2 across c and 3.9 along c). The mean ε₁ first rises through zero at 1.34 eV, but with an ε₂ of 12 that is too damped to count as a plasmon. The lowest zero that is sharp, or has little loss, is the plasmon at 13.71 eV.", "Up to 8 eV, the mean ε₂ of the transitions between bands has local peaks of 28 at 0.7 eV and 14 at 2.7 eV. It is already over 1 at 0.3 eV, the lowest energy that is looked at, so no onset is given. A clear window, in which it stays under 1 just above the plasmon, is looked for only where the plasmon lies under 5 eV.", "At 633 nm, depending on the polarisation, it reflects 40% across c and 44% along c, a contrast of 5 points by the unrounded values.", "Between 0.5 and 5 eV, a small sphere of it in water absorbs with its most prominent peak at 1.36 eV, where its cross-section for each volume is 11 μm² per μm³ and ε is 0.02 + 12i for the polarisation that absorbs most. By 5 eV that cross-section has risen further, to 46. The sphere's plasmon needs ε₁ near −3.5 and a small ε₂.", "From 7.66 eV to 7.92 eV, ε₁ is negative for one polarisation and positive for another, and that is the widest of several such stretches. But to count as hyperbolic it has to be larger in size than ε₂ in both, and no such range is 0.05 eV wide. Within that stretch it comes nearest at 7.80 eV, where ε is −1.8 + 5.5i across c and 0.43 + 4.8i along c."]}, "run_times": {"this_property": ["r²SCAN single point with independent-particle optics (6 atoms, 600 k-points, 106 bands, k·p interpolation between the k-points): 59 s on 4 vCPUs (AMD EPYC)."]}}